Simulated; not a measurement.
{"formula": "CaGd4O7", "space_group": "P-1", "property": "band gap", "method": {"name": "HSE06, without phonons or spin–orbit coupling", "program": "dft", "known_error": "In our tests on crystals other than halides to which it gave 4 to 6 eV, HSE06 missed 14 measured band gaps by 0.4 eV on average, nearly always too narrow, and 28 edges of absorption by as much, either way."}, "notes": ["The least direct gap is taken within one spin.", "HSE06 with spin–orbit coupling isn't set up here for magnets.", "The remaining notes are on the crystal's structure and ground state.", "r²SCAN can choose the wrong magnetic order, or give one to a crystal that really has none."], "caution": "The crystal's structure or ground state is in some doubt; see the notes after the results.", "structure": {"cell": {"a": 7.196, "b": 9.155, "c": 11.588, "alpha": 72.28, "beta": 80.93, "gamma": 89.94}, "sites": [["Ca", "2i", 0.1108, 0.3251, 0.0625], ["Ca", "2i", 0.2894, 0.068, 0.3404], ["Gd", "2i", 0.0195, 0.7168, 0.4281], ["Gd", "2i", 0.0924, 0.8681, 0.1245], ["Gd", "2i", 0.1875, 0.504, 0.7394], ["Gd", "2i", 0.2109, 0.9357, 0.6552], ["Gd", "2i", 0.3086, 0.4917, 0.2628], ["Gd", "2i", 0.3905, 0.6738, 0.9382], ["Gd", "2i", 0.4055, 0.1326, 0.8735], ["Gd", "2i", 0.4835, 0.2844, 0.571], ["O", "2i", 0.0268, 0.4744, 0.3858], ["O", "2i", 0.0496, 0.9735, 0.2837], ["O", "2i", 0.1075, 0.5863, 0.101], ["O", "2i", 0.1271, 0.1164, 0.9984], ["O", "2i", 0.1771, 0.7107, 0.8104], ["O", "2i", 0.194, 0.2641, 0.73], ["O", "2i", 0.2474, 0.8178, 0.5074], ["O", "2i", 0.2509, 0.1795, 0.4972], ["O", "2i", 0.3088, 0.7356, 0.2727], ["O", "2i", 0.3344, 0.2919, 0.1873], ["O", "2i", 0.3775, 0.8814, 0.9992], ["O", "2i", 0.4061, 0.4203, 0.9021], ["O", "2i", 0.4408, 0.0237, 0.7175], ["O", "2i", 0.4689, 0.5253, 0.6148]], "relaxed_in": "r²SCAN", "starting_structure": "a calculated one from the Materials Project"}, "values": {"band_gap_eV": 5.3, "gap_type": "between opposite spins", "valence_top_at": "Γ", "conduction_bottom_at": "Γ", "least_direct_gap_eV": 5.32, "least_direct_gap_at": "Γ", "band_gap_with_spin_orbit_eV": null}, "ground_state": {"method": "r²SCAN", "program": "dft", "energy_above_hull_meV_per_atom": 38, "band_gap_eV": 4.09, "magnetic_order": "ferrimagnetic", "kind_of_order_is_decided_in_this_method": false}, "notes_on_the_results": {"notes": ["The valence top is in the majority spin, and the conduction bottom in the other.", "The remaining notes are on the crystal's structure and ground state.", "The magnetic order is undecided, since the lowest states are too close to rank with confidence."]}, "run_times": {"this_property": ["HSE06 single point with band energies (48 atoms, 12 k-points, bands at 6 k-points, spin-polarised): 2.7 min on 32 vCPUs (AMD EPYC)."]}}